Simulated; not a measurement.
{"formula": "Ca2AuTe", "space_group": "Cmcm", "property": "optical response and colour of a metal", "method": {"name": "r²SCAN+rVV10", "program": "dft", "known_error": "In our tests on 21 metals, its reflectance near 633 nm missed the measured one by 4 percentage points in the median, but by 19 to 28 in copper, TiN and AuAl₂, and in an earlier test by 38 in VN."}, "notes": ["The spectrum is that of independent particles, without local fields or spin–orbit coupling. The free electrons' damping isn't calculated, but taken as 0.1 eV. The transitions between bands are smeared by 0.1 eV, and their lifetimes, which would smooth peaks and dips, are left out.", "A reflectance is a flat surface's at normal incidence, and the colour is that of its mirror reflection in daylight. They and ε are means over polarisations. The film is free-standing and has that mean ε, and the sunlight is AM1.5G. The sphere is far smaller than the wavelength, and a value for a range is a mean over photon energy.", "r²SCAN+rVV10 puts the filled d bands of Au too high, so any transitions from them begin too low, in a true metal by some tenths of an eV.", "The lowest plasmon is taken as the first energy at which ε₁ rises through zero with an ε₂ under 2, or under 5 if that zero is sharp. The strongest peak of energy loss can lie far higher."], "structure": {"cell": {"a": 4.285, "b": 23.753, "c": 4.505}, "sites": [["Ca", "4c", 0, 0.0607, 0.25], ["Ca", "4c", 0, 0.3253, 0.25], ["Au", "4c", 0, 0.4633, 0.25], ["Te", "4c", 0, 0.1893, 0.25]], "relaxed_in": "r²SCAN+rVV10", "starting_structure": "a calculated one from the Alexandria database"}, "values": {"unscreened_plasma_energy_of_free_electrons_eV": 3.11, "least_unscreened_plasma_energy_over_polarisations_eV": 0.92, "polarisation_of_plasmon_and_onset": "along c", "lowest_plasmon_eV": 1.35, "interband_onset_eV": null, "width_of_clear_window_above_plasmon_eV": 0.0, "reflectance_percent": {"450 nm": 36, "550 nm": 31, "633 nm": 25, "650 nm": 23}, "permittivity_at_633_nm": {"ε1": 8.4, "ε2": 2.7}, "interband_ε2": {"0.5 eV": 3.6, "0.75 eV": 2.0, "1 eV": 1.7, "1.25 eV": 2.0, "1.5 eV": 2.3, "2 eV": 3.0, "3 eV": 9.7, "5 eV": 5.8}, "colour_CIELAB": {"L*": 62, "a*": -3, "b*": -8, "C*": 8}, "sunlight_absorbed_by_an_opaque_piece_percent": 64, "daylight_through_a_10_nm_film_percent": 53, "width_of_hyperbolic_range_eV": 0.71, "absorption_of_a_small_sphere_in_water_um2_per_um3": {"400 to 700 nm": 11, "700 to 1350 nm": 14}, "mean_interband_ε2_from_800_to_2500_nm": 2.1}, "ground_state": {"method": "r²SCAN+rVV10", "program": "dft", "energy_above_hull_meV_per_atom": 92, "magnetic_order": "none"}, "notes_on_the_results": {"notes": ["The free electrons' plasma energy is 3.11 eV (3.5 along a, 0.9 along b and 3.9 along c). The plasmon is given for light polarised along c, where the crystal conducts best. With the transitions between bands, the lowest plasmon lies at 1.35 eV, where that polarisation's ε₁ rises through zero and ε₂, with the free electrons' part, is 2.0. By axis, the lowest plasmons are: 1.38 eV along a, none under 8 eV (a zero at 0.25 eV is too damped) along b and 1.35 eV along c.", "Up to 8 eV, the mean ε₂ of the transitions between bands has local peaks of 13 at 2.8 eV and 7.2 at 4.4 eV. For light polarised along c, the ε₂ of the transitions between bands is already over 1 at 0.3 eV, the lowest energy that is looked at, so no onset is given. But it falls under 1 higher up. Counting only energies below 5 eV, it stays there longest from 0.82 eV, and that stretch ends at 1.10 eV. It is over 1 at the plasmon, so no clear window, in which it would stay under 1, opens there.", "At 633 nm, depending on the polarisation, it reflects 24% along a, 30% along b and 22% along c, a contrast of 8 points.", "Between 0.5 and 5 eV, a small sphere of it in water absorbs with its most prominent peak at 1.16 eV, where its cross-section for each volume is 43 μm² per μm³ and ε is −3.4 + 1.8i for the polarisation that absorbs most. The sphere's plasmon needs ε₁ near −3.5 and a small ε₂.", "From 0.55 eV to 1.26 eV the crystal is hyperbolic: ε₁ is negative for one polarisation and positive for another, and in both larger in size than ε₂. The loss matters least at 0.98 eV, where ε is −7.8 + 2.8i along a, 9.4 + 2.8i along b and −8.6 + 2.5i along c. Its lower end is set by the positive ε₁, and just beyond it ε is 6.5 + 6.5i along b. Its upper end is set by the negative ε₁, and just beyond it ε is −1.5 + 1.6i along a."]}, "run_times": {"this_property": ["r²SCAN+rVV10 single point with independent-particle optics (8 atoms, 280 k-points, 139 bands, k·p interpolation between the k-points): 3.2 min on 4 vCPUs (Intel Xeon)."]}}